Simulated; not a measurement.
{"formula": "ScMgTi", "space_group": "P4/nmm", "property": "relaxed structure and formation energy", "method": {"name": "r²SCAN", "program": "dft", "known_error": "On alloys and other crystals with few anions or none in our tests, it missed measured formation enthalpies by 0.05 eV per atom and volumes by 1.5% on average. Its competing phases and elements may have used any of our builds. Put on one zero, their energies agreed within 0.13 meV per atom in nine of ten, but about one magnetic run in fifty ended in another state."}, "notes": ["A learned potential took the relaxation's first steps, and DFT finished it. No distortion of lower symmetry was looked for, except any that an order of spins or orbitals brings, so the crystal may be unstable against one.", "The hull is built from a list of measured and predicted phases of these elements, in the same method. Most of those were relaxed by a learned potential and then loosely by DFT, which in a few left the potential's cell as it was.", "In our tests the cohesive energies of 22 transition metals missed by 0.4 eV per atom on average, and a compound carries its elements' errors in proportion.", "The states at the Fermi level are averaged over about 0.1 eV.", "The formation energy is relative to hcp Sc (ferromagnetic in r²SCAN, unlike the real metal; the moments lower that metal by about 40 meV per Sc atom), hcp Mg and ω-Ti (lower in r²SCAN than its usual form).", "Our list of phases has no other structure of this formula, so none was compared.", "r²SCAN can give a metal moments that are too large, or that the real one lacks, and can choose the wrong order."], "caution": "Some of these results are doubtful; see the notes after them.", "values": {"formation_energy_eV_per_atom": 0.028, "energy_above_hull_meV_per_atom": 54, "cohesive_energy_eV_per_atom": 3.45, "band_gap_eV": 0.0, "states_at_fermi_level_per_eV_per_atom": 0.77, "unenhanced_sommerfeld_coefficient_mJ_per_K2_per_mol_of_atoms": 1.82, "density_g_per_cm3": 3.02, "volume_Å3_per_atom": 21.46, "magnetic_order": "antiferromagnetic", "kind_of_order_is_decided_in_this_method": true, "net_moment_μB_per_formula_unit": 0.0, "dimensions_of_bonding": 3, "is_polar": false, "nearest_neighbours_Å": {"Ti–Ti": 2.91, "Sc–Ti": 3.04, "Mg–Mg": 3.13}, "neighbours": {"Sc": "4 Ti at 3.04 Å, 4 Sc at 3.16 Å and 4 Mg at 3.25 Å [cuboctahedron]", "Mg": "8 Mg (4 at 3.13 and 4 at 3.16 Å) and 4 Sc at 3.25 Å [cuboctahedron]", "Ti": "8 Ti (4 at 2.91 and 4 at 3.16 Å) and 4 Sc at 3.04 Å [cuboctahedron]"}, "lowest_mixture_of_other_formulas": [{"formula": "ScMg", "space_group": "Pm-3m", "share_of_atoms": 0.667, "formation_energy_eV_per_atom": -0.039, "structure_is_from": "the Materials Project"}, {"formula": "Ti", "share_of_atoms": 0.333}], "energy_above_that_mixture_meV_per_atom": 54}, "structure": {"origin_choice": 2, "cell": {"a": 3.158, "c": 12.915}, "sites": [["Sc", "2c", 0.25, 0.25, 0.2324], ["Mg", "2c", 0.25, 0.25, 0.5847], ["Ti", "2c", 0.25, 0.25, 0.9275]], "relaxed_in": "r²SCAN", "before_relaxation": {"source": "a calculated one from the Alexandria database", "space_group": "P4/nmm", "origin_choice": 2, "cell": {"a": 3.129, "c": 12.914}, "sites": [["Sc", "2c", 0.25, 0.25, 0.2307], ["Mg", "2c", 0.25, 0.25, 0.5863], ["Ti", "2c", 0.25, 0.25, 0.9281]]}}, "notes_on_the_results": {"notes": ["In its magnetic order, a distortion strains the crystal by up to 0.8%, which is averaged out in the structure that is given."]}, "run_times": {"relaxation_and_ground_state": ["The learned potential PET-MAD, first guess at the structure, which DFT may not use (6 atoms): 13 s on 4 vCPUs (AMD EPYC).", "r²SCAN single point, 23 runs: from 8 s (6 atoms, 324 k-points, light settings) to 27 s (6 atoms, 676 k-points, spin-polarised) on 4 vCPUs (AMD EPYC), summing to 6.6 min.", "r²SCAN single point, 9 runs (12 atoms, spin-polarised): from 9 s (196 k-points, light settings) to 20 s (200 k-points, light settings) on 16 vCPUs (AMD EPYC), summing to 2.0 min.", "r²SCAN relaxation, 6 runs (spin-polarised): from 7 s (6 atoms, 288 k-points, 4 steps) to 37 s (12 atoms, 144 k-points, 8 steps) on 16 vCPUs, summing to 2.2 min.", "r²SCAN single point with band energies (12 atoms, 384 k-points, bands at 183 k-points, spin-polarised): 29 s on 16 vCPUs (AMD EPYC).", "Together these used 1.7 vCPU-hours."]}}